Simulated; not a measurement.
{"formula": "C13H7Cl2N2O2", "space_group": "P-1", "property": "Bader charges", "method": {"name": "r²SCAN+rVV10, with Bader's analysis of the density", "program": "our DFT code", "known_error": "In our tests on over 100 crystals, our DFT code's and VASP's mean charges of an element differed by 0.01 e in the median, and by about 0.3 e at most, in perchlorates, where our DFT code's match a calculation with all the electrons."}, "notes": ["Sites are numbered by element in the order of the structure's list, and are given only where an element's atoms differ by 0.05 e or more.", "A Bader charge is not an oxidation state: in a salt it's usually smaller, and in an alloy it also counts how the atoms share the space.", "Our own script averages the atoms' charges, and gives any maximum of the density on a bond between two like atoms of a non-metal or metalloid to those atoms.", "The remaining notes are on the crystal's structure and ground state.", "r²SCAN+rVV10 can choose the wrong magnetic order, or give one to a crystal that really has none."], "caution": "The crystal's structure or ground state is in some doubt; see the notes after the results.", "values": {"mean_charges_e": {"C": 0.15, "H": 0.1, "O": -0.51, "N": -0.55, "Cl": -0.22}, "charges_of_unlike_sites_e": {"C1": 0.0, "C2": 0.07, "C3": 0.12, "C4": 0.02, "C5": 0.92, "C6": 0.04, "C7": 0.32, "C8": 0.04, "C9": 0.32, "C10": 0.05, "C11": -0.02, "C12": 0.03, "C13": -0.01}, "mean_basin_volumes_Å3": {"C": 10.0, "H": 6.4, "O": 17.0, "N": 9.3, "Cl": 29.6}}, "structure": {"cell": {"a": 7.452, "b": 7.993, "c": 11.232, "alpha": 87.16, "beta": 70.93, "gamma": 69.36}, "sites": [["C", "2i", 0.0131, 0.2332, 0.4287], ["C", "2i", 0.0973, 0.9605, 0.3087], ["C", "2i", 0.0964, 0.9831, 0.7033], ["C", "2i", 0.1522, 0.0663, 0.374], ["C", "2i", 0.1489, 0.0885, 0.7788], ["C", "2i", 0.1817, 0.7071, 0.5786], ["C", "2i", 0.2029, 0.3138, 0.8573], ["C", "2i", 0.2227, 0.4732, 0.8806], ["C", "2i", 0.2339, 0.173, 0.9351], ["C", "2i", 0.2345, 0.8157, 0.6429], ["C", "2i", 0.2754, 0.4853, 0.9871], ["C", "2i", 0.286, 0.1835, 0.041], ["C", "2i", 0.3062, 0.3438, 0.0656], ["H", "2i", 0.0547, 0.315, 0.4813], ["H", "2i", 0.1955, 0.5832, 0.8209], ["H", "2i", 0.303, 0.0172, 0.3814], ["H", "2i", 0.2914, 0.6082, 0.0096], ["H", "2i", 0.2915, 0.578, 0.5348], ["H", "2i", 0.31, 0.0723, 0.1001], ["H", "2i", 0.3473, 0.3591, 0.1474], ["O", "2i", 0.1161, 0.3506, 0.6702], ["O", "2i", 0.2137, 0.884, 0.9304], ["N", "2i", 0.1512, 0.258, 0.7601], ["N", "2i", 0.2, 0.0338, 0.8845], ["Cl", "2i", 0.2781, 0.7575, 0.2369], ["Cl", "2i", 0.4819, 0.743, 0.6449]], "relaxed_in": "r²SCAN+rVV10", "starting_structure": "a measured one from the Crystallography Open Database"}, "ground_state": {"method": "r²SCAN+rVV10", "program": "our DFT code", "energy_above_hull_meV_per_atom": 460, "magnetic_order": "antiferromagnetic"}, "notes_on_the_results": {"notes": ["The basins leave out 3% of the cell, where the density is under 0.001 electrons per bohr³.", "The remaining notes are on the crystal's structure and ground state.", "Its volume ends 7% smaller than in the measured structure from which it began. The calculation leaves out thermal and zero-point expansion.", "Where a spin is spread over several atoms, as here, the gap in r²SCAN+rVV10 was typically about half of HSE06's in our tests."]}, "run_times": {"this_property": ["Our DFT code, r²SCAN+rVV10 single point with Bader charges (52 atoms, 75 k-points, spin-polarised): 5.5 min on 16 vCPUs (Intel Xeon)."]}}